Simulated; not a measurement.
{"formula": "ScRhSb", "space_group": "Pnma", "property": "optical response and colour of a metal", "method": {"name": "r²SCAN", "program": "dft", "known_error": "In our tests on 21 metals, its reflectance near 633 nm missed the measured one by 4 percentage points in the median, but by 19 to 28 in copper, TiN and AuAl₂, and in an earlier test by 38 in VN."}, "notes": ["The spectrum is that of independent particles, without local fields or spin–orbit coupling. The free electrons' damping isn't calculated, but taken as 0.1 eV. The transitions between bands are smeared by 0.1 eV, and their lifetimes, which would smooth peaks and dips, are left out.", "A reflectance is a flat surface's at normal incidence, and the colour is that of its mirror reflection in daylight. They and ε are means over polarisations. The film is free-standing and has that mean ε, and the sunlight is AM1.5G. The sphere is far smaller than the wavelength, and a value for a range is a mean over photon energy.", "The lowest plasmon is taken as the first energy at which ε₁ rises through zero with an ε₂ under 2, or under 5 if that zero is sharp. The strongest peak of energy loss can lie far higher. Over 8 eV ε₁ often grazes zero, so the plasmon can be many eV wide, and another zero could have counted. Its energy hasn't been tested against measurement."], "values": {"unscreened_plasma_energy_of_free_electrons_eV": 3.4, "least_unscreened_plasma_energy_over_polarisations_eV": 2.56, "polarisation_of_plasmon_and_onset": "along b", "lowest_plasmon_eV": 17.47, "interband_onset_eV": null, "reflectance_percent": {"450 nm": 44, "550 nm": 45, "633 nm": 43, "650 nm": 43}, "permittivity_at_633_nm": {"ε1": 7.2, "ε2": 14}, "interband_ε2": {"0.5 eV": 34, "0.75 eV": 19, "1 eV": 23, "1.25 eV": 19, "1.5 eV": 15, "2 eV": 14, "3 eV": 13, "5 eV": 8.1}, "colour_CIELAB": {"L*": 73, "a*": -2, "b*": 1, "C*": 2}, "sunlight_absorbed_by_an_opaque_piece_percent": 52, "daylight_through_a_10_nm_film_percent": 29, "width_of_hyperbolic_range_eV": 0.0, "absorption_of_a_small_sphere_in_water_um2_per_um3": {"400 to 700 nm": 14, "700 to 1350 nm": 6.9}, "mean_interband_ε2_from_800_to_2500_nm": 21}, "structure": {"cell": {"a": 6.776, "b": 4.417, "c": 7.7}, "sites": [["Sc", "4c", 0.0042, 0.25, 0.2069], ["Rh", "4c", 0.3093, 0.25, 0.9189], ["Sb", "4c", 0.2085, 0.25, 0.5939]], "relaxed_in": "r²SCAN", "starting_structure": "a guess, made by putting other elements into a known structure and scaling its cell"}, "ground_state": {"method": "r²SCAN", "program": "dft", "energy_above_hull_meV_per_atom": 61, "magnetic_order": "none"}, "notes_on_the_results": {"notes": ["The free electrons' plasma energy is 3.40 eV (3.1 along a, 4.3 along b and 2.6 along c). The plasmon is given for light polarised along b, where the crystal conducts best. That polarisation's ε₁ first rises through zero at 1.13 eV, but with an ε₂ of 14 that is too damped to count as a plasmon. The lowest zero that is sharp, or has little loss, is the plasmon at 17.47 eV.", "For light polarised along b, the ε₂ of the transitions between bands is already over 1 at 0.3 eV, the lowest energy that is looked at, so no onset is given. A clear window, in which it stays under 1 just above the plasmon, is looked for only where the plasmon lies under 5 eV.", "The absorption of a small sphere of it in water has no strong, clear peak between 0.5 and 5 eV, but rises to 52 μm² per μm³ by 5 eV. The sphere's plasmon needs ε₁ near −3.5 and a small ε₂.", "From 5.55 eV to 6.99 eV, ε₁ is negative for one polarisation and positive for another, and that is the widest of several such stretches. But to count as hyperbolic it has to be larger in size than ε₂ in both, and no such range is 0.05 eV wide. Within that stretch it comes nearest at 6.72 eV, where ε is −2.0 + 8.4i along a, 0.73 + 7.2i along b and 0.36 + 7.3i along c.", "The remaining notes are on the crystal's structure and ground state.", "The crystal lies 61 meV per atom above another structure of this formula, one from OQMD in space group F-43m."]}, "run_times": {"this_property": ["r²SCAN single point with independent-particle optics (12 atoms, 280 k-points, 140-point k-mesh for the optics, 195 bands, k·p interpolation between the k-points): 3.1 min on 4 vCPUs (Intel Xeon)."]}}